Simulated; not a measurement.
{"formula": "Zr2NbAl", "space_group": "Cmcm", "property": "electric field gradients and quadrupole couplings", "method": {"name": "r²SCAN", "program": "dft", "known_error": "In our tests on 74 crystals, 83 quadrupole couplings of various elements lay typically 10% from the measured ones, and within 25% four times in five, though small ones can be far off."}, "notes": ["The gradients are for atoms at rest. Vzz is the tensor's principal value of largest size. A coupling is the size of eQVzz/h, for the isotope's tabulated quadrupole moment Q (Stone, IAEA, INDC(NDS)-0833, 2021)."], "caution": "Some of these results are doubtful; see the notes after them.", "structure": {"cell": {"a": 6.419, "b": 9.991, "c": 4.941}, "sites": [["Zr", "8g", 0.2385, 0.1032, 0.25], ["Nb", "4c", 0, 0.3607, 0.25], ["Al", "4c", 0, 0.8379, 0.25]], "relaxed_in": "r²SCAN", "starting_structure": "a guess, made by putting other elements into another crystal's structure, and relaxing or resizing it with learned potentials"}, "values": {"sites": {"Zr": {"Vzz_1e21_V_per_m2": 3.93, "asymmetry": 0.28, "isotope": "91Zr", "quadrupole_coupling_size_MHz": 16.7, "highest_NQR_line_MHz": 4.94}, "Nb": {"Vzz_1e21_V_per_m2": -2.27, "asymmetry": 0.34, "isotope": "93Nb", "quadrupole_coupling_size_MHz": 17.6, "highest_NQR_line_MHz": 2.9}, "Al": {"Vzz_1e21_V_per_m2": -0.37, "asymmetry": 0.14, "Vzz_axis": "along b", "isotope": "27Al", "quadrupole_coupling_size_MHz": 1.3, "highest_NQR_line_MHz": 0.39}}}, "ground_state": {"method": "r²SCAN", "program": "dft", "energy_above_hull_meV_per_atom": 50, "magnetic_order": "none"}, "notes_on_the_results": {"notes": ["By Löwdin's projections, Al's p orbital along the axis of Vzz holds 0.85 electrons, and the two across it 0.84 each on average. These counts move charge from anions to cations, so they compare only between sites with like neighbours, and to about 0.03 electron. In our tests an imbalance of under 0.2 electron followed the gradient poorly.", "At Zr and Nb, a coarser mesh of k-points may change the gradient by up to a quarter, or by 0.04 × 10²¹ V/m² where it is small."]}, "run_times": {"this_property": ["r²SCAN single point with electric field gradients, 2 runs (8 atoms): 10 s (1,280 k-points) and 12 s (2,600 k-points) on 16 vCPUs (AMD EPYC).", "r²SCAN single point (8 atoms, 576 k-points): 12 s on 4 vCPUs (AMD EPYC).", "Together these used 6.7 vCPU-minutes."]}}